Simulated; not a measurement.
{"property": "capture of carriers at a defect's level", "host": "4H-SiC", "formula": "SiC", "space_group": "P6_3mc", "defect": "Tc on a site of Si", "symbol": "Tc_Si", "level": "(0/-1)", "lies_on": "the hexagonal site of Si", "series": ["Capture at the levels of Tc_Si in 4H-SiC", "Capture at the (0/-1) level of Tc_Si in 4H-SiC, alone and with a neighbouring defect", "Capture at the (0/-1) level of defects on a site of Si in 4H-SiC", "Capture at the (0/-1) level of Tc on a group-IV site, in several hosts"], "method": "Every value is calculated by DFT, and not measured, in our plane-wave PAW DFT code. Each is under its method's name: the screened hybrid HSE06; DD-r²SCAN, which is r²SCAN with a share of 1/ε∞ = 0.151 of unscreened exact exchange; the middle-range hybrid HISS; or plain r²SCAN, whose gap is too narrow. The cell has 160 sites, on r²SCAN's lattice, with a shifted 2×2×2 k-mesh and smooth cutoffs centred on 390 eV (HSE06 and HISS) and 480 eV (DD-r²SCAN and r²SCAN). Each charge's start came from a search of many sites, shapes and spins in r²SCAN and HSE06. HSE06 relaxed those starts. To find two states that a downhill path joins, one charge's structure is then given the other charge and relaxed. Each method relaxed both states at those spins, and followed each along the line through the minima, with closed shells kept unpolarised. Lower electronic states were searched for at both minima's structures, and not at the other points. The points take a looser SCF tolerance than the default, which moved a test's energy by under 0.2 meV. Where the carrier leaves its orbital on the defect, the difference of the two curves is extended as a straight line. Levels have Kumagai and Oba's correction (Phys. Rev. B 89, 195205), and count from that method's own band edges. The ions beyond the cell are added, as a second vibration that a point charge displaces, to the relaxation energies, Huang–Rhys factors, light, barriers and cross-sections. Cross-sections follow Alkauskas, Yan and Van de Walle (Phys. Rev. B 90, 075202), on each method's anharmonic curves. All take HSE06's electron–phonon coupling with the bands within 26 meV of the edge, uncorrected for the cell's charge, and a point charge's Sommerfeld factor at HSE06's harmonic mean mass. That analysis is by our own code. There is no spin–orbit coupling, dispersion term, vibrational entropy or narrowing of the gap by vibrations.", "lab_check": {"result": "This kind missed most of the marks that were set before it was compared with measurements. Only its levels passed. The figures are HSE06's, mostly for Si, Ge and GaN, and no gate oxide or silicon nitride was checked.", "levels": "Passed in HSE06 and DD-r²SCAN, and missed in the other two. 55 of 57 were found, and missed by 0.13 eV on average (10% of the gap), and by up to 0.67. DD-r²SCAN's missed by 0.13, HISS's by 0.18 and r²SCAN's by 0.28. Differences within a host missed by 0.14 eV, which is 90% of their mean size, though those over 0.2 eV had the right sign in 93% of pairs. The only three in oxides (Ga₂O₃ and ZnO) were all about 0.4 eV too shallow (34 to 71% of their depth). HSE06's gaps of GaN and AlN are 8% too narrow, and the other hybrids' 5 to 16% too wide. Oxides' gaps may be further off.", "relaxation_energies": "Missed. 20 were too large by 0.17 eV on average (53% of the measured mean), as an offset and not a factor, and the other hybrids' were larger still. In GaN about 0.07 eV of that comes from how the measured ones are defined. Changes within a host were good to 28%, and those over 0.1 eV had the right sign in 96% of pairs. Ten phonon energies were 37% too low, largely as they leave out the ions beyond the cell.", "light": "Missed. All 16 energies were too low, by 0.45 eV on average (17%; DD-r²SCAN's missed by 12% and HISS's by 11%) and by up to 1.3 in ZnO, though changes over 0.2 eV within a host all had the right sign. Ten widths in GaN were within 11% on average, but their order was unreliable.", "cross_sections": "Missed badly. 30 of 44 got a value. The 16 that release under three times their relaxation energy were off by a median factor of 10, and by up to 10⁵. The other 14 were off by a median factor of about 6,000, and by up to 10¹⁰ or more, nearly all too low, as were all 7 at attractive centres.", "barriers": "Missed. The cross-sections' own had a value for only 11, which missed by 0.02 eV on average, or as much as their size. Of the 16 classical barriers on the curves, 8 were under 0.1 eV, and the rest were 0.12 to 2.3 eV. So a high barrier or a small cross-section here doesn't show that the real capture is slow."}, "known_error": "A random sample, of 69 levels of 25 defects, was repeated in HSE06 in a cell about twice as large, at one k-point. In gaps over 2 eV the levels moved by 0.3% of the gap on average, the relaxation energies by 1.5% of their mean and the barriers by 5% of theirs. In narrower gaps those were 1.3%, 7% and 27%, the last mostly in a few cases. Cross-sections typically moved under twofold, but at worst by over 10⁵ (in Ge). By the later, fuller set of those repeats, about one in nine distances between the minima, and one in seven Huang–Rhys factors, moved by 10% or more. Searching 26 crossings in all coordinates changed their barriers by about 20% of their mean, and lowered 5 by over 0.1 eV. In a small cell, VASP's HSE06 repeated 172 sums of the two relaxation energies to 0.3% of their mean in the wider gaps, and to 0.5% in the narrower. In one more it ended in another electronic state, and was 55% higher. A barrier that rests on an extended curve is rough. Searching 47 defects again, with three times the random moves, found a state that was over 0.1 eV lower at 5 of their 154 stable charges (3%), all in oxides.", "definitions": "Q is the mass-weighted distance along the straight line from the higher charge's minimum (x = 0) to the lower's (x = 1). A charge's relaxation energy is its energy at the other's structure above its own minimum. Its phonon energy is from the cell's curvature along Q about that minimum, and its Huang–Rhys factor counts the phonons in its relaxation. A barrier on the curves is the least classical energy at which the two states meet, with the carrier at its band's edge. Tunnelling or a crossing off the line can make a real activation energy far lower, and a repulsive centre's field adds to it. Marcus's is (released − λ)²/4λ, for the mean relaxation energy λ, where the two are within twofold. A capture is inverted if it releases more than the final charge's relaxation energy. Light's energies are vertical ones, between the level and that band's edge. They're given where they lie in the gap and both charges keep the carrier on the defect, and don't show that it glows. A width is at half height, for a Gaussian. It takes one vibration along the line for all those in the cell, and so is narrower than they would give wherever soft and stiff ones both take part. A cross-section is for direct capture by many phonons alone, into one final structure, and is the coefficient over √(3kT/m), with the density-of-states mass. It leaves out capture through excited or hydrogen-like states, other vibrations, Auger capture and light, so a real one can be far larger. The carrier is taken to be in its band, though many oxides trap holes by themselves. A host's atom between the sites, with an empty site beside it, has sometimes just swung aside by about 1 Å, with its bonds whole. A small v is a vacancy.", "notes_with_values_in_HSE06_unless_they_name_another_method": ["Some of these results are doubtful; see the notes after them."], "band_gap_eV": {"HSE06": 3.14, "DD-r²SCAN": 3.5, "HISS": 3.68, "r²SCAN": 2.61}, "level_above_valence_band_eV": {"HSE06": 2.42, "DD-r²SCAN": 2.6, "HISS": 2.75, "r²SCAN": 2.04}, "distance_between_the_minima_u½Å": {"HSE06": 0.62, "DD-r²SCAN": 0.62, "HISS": 0.6, "r²SCAN": 0.63}, "longest_move_of_an_atom_Å": {"HSE06": 0.06, "DD-r²SCAN": 0.06, "HISS": 0.06, "r²SCAN": 0.06}, "part_of_each_relaxation_energy_from_ions_beyond_the_cell_eV": 0.09, "states": [{"charge": 0, "net_spin_μB": 1, "structure_in_HSE06": "One Tc lies on a 4-fold site of Si, with 4 C at 1.99 to 2.01 Å.", "relaxation_energy_eV": {"HSE06": 0.24, "DD-r²SCAN": 0.24, "HISS": 0.28, "r²SCAN": 0.22}, "phonon_energy_meV": {"HSE06": 57, "DD-r²SCAN": 58, "HISS": 66, "r²SCAN": 52}, "Huang_Rhys_factor": {"HSE06": 3.4, "DD-r²SCAN": 3.4, "HISS": 3.6, "r²SCAN": 3.2}}, {"charge": -1, "net_spin_μB": 0, "structure_in_HSE06": "One Tc lies on a 4-fold site of Si, with 4 C at 2.02 to 2.03 Å.", "relaxation_energy_eV": {"HSE06": 0.23, "DD-r²SCAN": 0.24, "HISS": 0.27, "r²SCAN": 0.21}, "phonon_energy_meV": {"HSE06": 56, "DD-r²SCAN": 58, "HISS": 65, "r²SCAN": 51}, "Huang_Rhys_factor": {"HSE06": 3.3, "DD-r²SCAN": 3.3, "HISS": 3.5, "r²SCAN": 3.1}}], "electron_capture": {"reaction": "Tc_Si(0) + e⁻ → Tc_Si(-1)", "centre": "neutral", "energy_released_eV": {"HSE06": 0.72, "DD-r²SCAN": 0.9, "HISS": 0.93, "r²SCAN": 0.57}, "Marcus's_barrier_eV": {"HSE06": 0.25, "DD-r²SCAN": 0.45, "HISS": 0.4, "r²SCAN": 0.15}, "emitted_light_eV": {"HSE06": 0.49, "DD-r²SCAN": 0.66, "HISS": 0.67, "r²SCAN": 0.36}, "its_width_at_0_K_eV": {"HSE06": 0.32, "DD-r²SCAN": 0.32, "HISS": 0.35}, "absorbed_light_that_frees_the_carrier_eV": {"HSE06": 0.96, "DD-r²SCAN": 1.14, "HISS": 1.21, "r²SCAN": 0.79}, "doubts_on_the_cross_section": "In HSE06 the capture releases over three times its relaxation energy, where one vibration gives far too little, and other routes usually take over.", "direct_multiphonon_cross_section_at_300_K_cm²": {"HSE06": 3.4e-18, "DD-r²SCAN": 3.5e-19, "HISS": 5.1e-19, "r²SCAN": 1.3e-17}, "its_range_among_the_hybrids_in_decades": 1.0, "in_HSE06": {"coupling_eV_per_u½Å": 0.01, "coupling_taken_at": "Tc_Si(-1)", "Sommerfeld_factor_at_300_K": 1.0, "coefficient_at_300_K_cm³_per_s": 6.7e-11, "cross_section_cm²": {"150 K": 3.8e-18, "450 K": 3.9e-18}, "its_activation_energy_near_300_K_eV": 0.0}}, "hole_capture": {"reaction": "Tc_Si(-1) + h⁺ → Tc_Si(0)", "centre": "attractive", "energy_released_eV": {"HSE06": 2.42, "DD-r²SCAN": 2.6, "HISS": 2.75, "r²SCAN": 2.04}, "barrier_rests_on_an_extended_curve_in": "HSE06, DD-r²SCAN, HISS and r²SCAN", "barrier_on_the_curves_eV": {"HSE06": "over 2.5", "DD-r²SCAN": "over 2.5", "HISS": "over 2.5", "r²SCAN": "over 2.5"}, "Marcus's_barrier_eV": {"HSE06": "over 2.5", "DD-r²SCAN": "over 2.5", "HISS": "over 2.5", "r²SCAN": "over 2.5"}, "emitted_light_eV": {"HSE06": 2.18, "DD-r²SCAN": 2.36, "HISS": 2.47, "r²SCAN": 1.82}, "its_width_at_0_K_eV": {"HSE06": 0.33, "DD-r²SCAN": 0.33, "HISS": 0.36, "r²SCAN": 0.31}, "absorbed_light_that_frees_the_carrier_eV": {"HSE06": 2.65, "DD-r²SCAN": 2.84, "HISS": 3.01, "r²SCAN": 2.25}, "doubts_on_the_cross_section": "In HSE06 the capture releases over three times its relaxation energy, where one vibration gives far too little, and other routes usually take over. An attractive centre often captures much faster through its hydrogen-like states.", "direct_multiphonon_cross_section_at_300_K_cm²": {"HSE06": "under 1e-24", "DD-r²SCAN": "under 1e-24", "HISS": "under 1e-24", "r²SCAN": "under 1e-24"}, "in_HSE06": {"coupling_eV_per_u½Å": 0.013, "coupling_taken_at": "Tc_Si(0)", "Sommerfeld_factor_at_300_K": 13.0}}, "agreement_between_methods": {"the_level_lies": {"in the gap's upper half": "HSE06, DD-r²SCAN, HISS and r²SCAN"}, "the_lower_barrier_on_the_curves_is": {"the electron's": "HSE06, DD-r²SCAN, HISS and r²SCAN"}, "the_electron's_capture_is": {"inverted": "HSE06, DD-r²SCAN, HISS and r²SCAN"}, "the_hole's_capture_is": {"inverted": "HSE06, DD-r²SCAN, HISS and r²SCAN"}, "range_of_λ_among_the_hybrids_as_percent_of_its_mean": 14}, "atoms_in_HSE06": {"orbital_that_takes_the_carrier": "By Löwdin's projections at x = 0.5 and one k-point, which can make like atoms differ, it has 76% on Tc1 (mostly d), and 2% on the half of the atoms that is furthest from the defect.", "bonds_and_near_distances_that_change_most_Å_from_0_to_-1": ["Si1–C4 1.866 → 1.833", "Si2–C4 1.866 → 1.833", "Si4–C4 1.865 → 1.833", "C1–Tc1 1.991 → 2.020", "C1–Si3 1.887 → 1.859", "C3–Tc1 1.993 → 2.022"], "columns": "atom | place at x = 0, in Å from the defect's middle | move to x = 1, in Å | moments at x = 0 and 1, in μB | Bader charges likewise", "nearest_atoms": ["Tc1 | 0.00 0.00 0.00 | 0.00 0.00 0.04 | 0.77 0.00 | 1.10 0.92", "C1 | -1.63 0.94 -0.66 | -0.01 0.01 -0.02 | 0.01 0.00 | -2.41 -2.49", "C2 | 0.01 -1.87 -0.68 | -0.01 -0.01 0.00 | 0.01 0.00 | -2.41 -2.49", "C3 | 1.63 0.93 -0.67 | 0.01 0.02 0.00 | 0.01 0.00 | -2.41 -2.50", "C4 | -0.01 0.01 2.01 | 0.01 -0.01 0.06 | 0.02 0.00 | -2.45 -2.57", "Si1 | 1.54 0.90 2.54 | -0.01 -0.01 0.00 | 0.01 0.00 | 2.86 2.86", "Si2 | -0.01 -1.78 2.54 | 0.01 0.01 0.00 | 0.01 0.00 | 2.86 2.86", "Si3 | -1.55 0.89 -2.54 | -0.01 0.00 0.01 | 0.02 0.00 | 2.86 2.85", "Si4 | -1.56 0.90 2.54 | 0.02 -0.01 0.00 | 0.01 0.00 | 2.86 2.87"]}, "curves_in_HSE06": {"columns": "x | Q in u½Å | the cell's energy in eV above its own minimum, of Tc_Si(0) | of Tc_Si(-1). Brackets mark a point that the curve leaves out, as one charge's electrons are changing their state there or before it, and a dash one that wasn't obtained.", "points": ["-4.22 | -2.64 | 2.593 | 3.666", "-3.08 | -1.92 | 1.395 | 2.281", "-2.00 | -1.25 | 0.596 | 1.259", "-0.96 | -0.60 | 0.138 | 0.547", "0.00 | 0.00 | 0.000 | 0.145", "0.25 | 0.16 | 0.010 | 0.082", "0.50 | 0.31 | 0.038 | 0.036", "0.75 | 0.47 | 0.086 | 0.009", "1.00 | 0.62 | 0.153 | 0.000", "1.98 | 1.24 | 0.602 | 0.143", "3.00 | 1.87 | 1.392 | 0.605", "4.03 | 2.52 | (2.438) | 1.404", "5.10 | 3.18 | – | 2.603"]}, "host_crystal": {"primitive_cell_Å": ["3.0779 0.0000 0.0000", "-1.5390 2.6655 0.0000", "0.0000 0.0000 10.0772"], "supercell_matrix": [[0, 4, 0], [2, -1, -1], [-5, -2, 0]], "nearest_image_Å": 12.3, "means_over_directions_in_r²SCAN": {"optical_permittivity": 6.64, "static_permittivity": 10.0, "mean_longitudinal_optical_phonon_meV": 121}, "masses_of_one_band_and_valley_in_HSE06": {"electron": {"density_of_states": 0.35, "harmonic_mean": 0.34}, "hole": {"density_of_states": 1.6, "harmonic_mean": 0.68}}}, "notes_on_the_results": {"notes_with_values_in_HSE06_unless_they_name_another_method": ["When the lowest Tc_Si(0) was given an electron, it relaxed to a state 0.08 eV above the lowest Tc_Si(-1), which lies on the hexagonal site of Si."]}, "run_times": ["HSE06 relaxation and search for lower electronic states in our DFT code, 4 runs (160 atoms): 35 to 66 s each on one H200.", "HSE06 in our DFT code: both charges' relaxations, the points of both curves, and the searches for lower electronic states (160 atoms): 294 s on one H200.", "HSE06 relaxation of the perfect supercell, and band edges in the primitive cell, in our DFT code (160 atoms): 12 s on one H200.", "HSE06 electron–phonon couplings with the band edges in our DFT code (160 atoms): 128 s on one H200.", "DD-r²SCAN in our DFT code: both charges' relaxations, the points of both curves, and the searches for lower electronic states (160 atoms): 400 s on one H200.", "DD-r²SCAN relaxation of the perfect supercell, and band edges in the primitive cell, in our DFT code (160 atoms): 13 s on one H200.", "HISS in our DFT code: both charges' relaxations, the points of both curves, and the searches for lower electronic states (160 atoms): 383 s on one H200.", "HISS relaxation of the perfect supercell, and band edges in the primitive cell, in our DFT code (160 atoms): 33 s on one H200.", "r²SCAN in our DFT code: both charges' relaxations, the points of both curves, and the searches for lower electronic states (160 atoms): 1,306 s on 32 vCPUs (AMD EPYC).", "r²SCAN relaxation of the perfect supercell, and band edges in the primitive cell, in our DFT code (160 atoms): 26 s on 32 vCPUs (AMD EPYC)."]}